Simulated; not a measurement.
{"formula": "Ba2Co2AlF11", "space_group": "P3_2", "property": "magnetic ground state among collinear orders", "method": {"name": "r²SCAN+U (U = 2.3 eV on Co)", "program": "dft", "known_error": "On oxides and halides with a U in our tests, it told rightly whether a magnet has a net moment or is an antiferromagnet in 158 of 184, missed measured ordered moments by 0.3 μB on average, and gave an order to 10 of 11 that really have none. Its competing phases and elements may have used any of our builds. Put on one zero, their energies agreed within 0.13 meV per atom in nine of ten, but about one magnetic run in fifty ended in another state."}, "notes": ["The moments are spins alone, and a site's is that within a sphere whose radius is about 0.4 of its atom's shortest bond.", "A label such as Co1 counts that element's sites, in the structure's order.", "In our tests on five chlorides and bromides, the gap in r²SCAN with a U was up to 1.5 eV too narrow. We have tested no fluoride, whose gap may be several eV too narrow."], "caution": "Some of these results are doubtful; see the notes after them.", "structure": {"cell": {"a": 7.318, "c": 14.135}, "sites": [["Ba", "3a", 0.0159, 0.1725, 0], ["Ba", "3a", 0.5266, 0.2028, 0.802], ["Co", "3a", 0.1042, 0.4783, 0.7455], ["Co", "3a", 0.3286, 0.3138, 0.5867], ["Al", "3a", 0.1674, 0.5054, 0.2644], ["F", "3a", 0.0329, 0.1781, 0.5474], ["F", "3a", 0.0842, 0.3971, 0.1525], ["F", "3a", 0.0707, 0.7253, 0.0548], ["F", "3a", 0.0756, 0.6023, 0.6049], ["F", "3a", 0.2171, 0.564, 0.8906], ["F", "3a", 0.2288, 0.5879, 0.3865], ["F", "3a", 0.2489, 0.0084, 0.6457], ["F", "3a", 0.3099, 0.1219, 0.1128], ["F", "3a", 0.4259, 0.3911, 0.9408], ["F", "3a", 0.4141, 0.3245, 0.4498], ["F", "3a", 0.5746, 0.2008, 0.2904]], "relaxed_in": "r²SCAN+U (U = 2.3 eV on Co)", "starting_structure": "a calculated one from the Materials Project"}, "values": {"magnetic_order": "ferrimagnetic", "kind_of_order_is_decided_in_this_method": false, "net_moment_μB_per_formula_unit": 0.0, "site_moments_μB": {"Co1": [2.6, -2.6], "Co2": [2.59, -2.59], "F1": [0.04, -0.04], "F5": [0.03, -0.03, 0.0], "F8": [0.04, -0.04], "F10": [0.06, -0.06, 0.0], "F11": [0.04, -0.04]}, "list_of_orders": [{"order": "spins opposed in none of the Co1–Co2 pairs at 3.17 Å, all at 3.34 Å, all at 5.65 Å and all at 5.92 Å", "energy_meV_per_magnetic_atom": -1.2}, {"order": "the ground state's order (spins opposed in 1/3 of the Co1–Co2 pairs at 3.17 Å, all at 3.34 Å, all at 5.65 Å and all at 5.92 Å)", "energy_meV_per_magnetic_atom": -1.0}, {"order": "spins opposed in 1/3 of the Co1–Co2 pairs at 3.17 Å, all at 3.34 Å, 1/3 at 5.65 Å and 1/3 at 5.92 Å", "energy_meV_per_magnetic_atom": -1.0}, {"order": "spins opposed in none of the Co1–Co2 pairs at 3.17 Å, 2/3 at 3.34 Å, 2/3 at 5.65 Å and none at 5.92 Å", "energy_meV_per_magnetic_atom": -0.8}, {"order": "spins opposed in all of the Co1–Co2 pairs at 3.17 Å, all at 3.34 Å, all at 5.65 Å and all at 5.92 Å", "energy_meV_per_magnetic_atom": -0.7}, {"order": "parallel spins", "energy_meV_per_magnetic_atom": 0}]}, "ground_state": {"method": "r²SCAN+U", "program": "dft", "energy_above_hull_meV_per_atom": 32}, "notes_on_the_results": {"notes": ["By their coarse meshes of k-points, the list's energies can be several meV off.", "The magnetic order is undecided, since the lowest states are too close to rank with confidence. One of them has a net moment of 2.0 μB per formula unit, and the values are for another. Its opposed Co moments are equal, as in an antiferromagnet, and it counts as ferrimagnetic only because no symmetry relates their sites. Spins are opposed in 1/3 of the Co1–Co2 pairs at 3.17 Å and in all at 3.34 Å.", "No state is clearly lower than this one, of those found from 20 collinear starts. The list's distances and energies, per Co, are from rougher runs with fewer k-points, on the structure relaxed from parallel spins. With the full k-points, and relaxed only where that promised a gain, this state lies 1.0 meV per Co below parallel spins. Relaxing this order promised next to no gain, so its structure is the one to which the parallel start relaxed. In the rougher runs, an opposed order at −0.7 meV per Co has a gap in r²SCAN+U that is 0.05 eV wider than parallel spins'. The list leaves out further states, from −0.8 up.", "The electrons with a U may settle in several states, and this is the lowest that a search found in this cell."]}}